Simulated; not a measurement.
{"formula": "NaSrCeF6", "space_group": "P3", "property": "orbital make-up of the electronic states", "method": {"name": "r²SCAN+U (U = 1 eV on Ce), with Löwdin's projections of the states", "program": "dft", "known_error": "We haven't tested it with a U on an f shell, and without a U another choice of orbitals often changes a share by 10 to 60% of itself, and typically moves a centre by 0.1 eV, or by 0.3 for an early metal's d and 0.7 for a metal's p."}, "notes": ["The DFT code projects the states on free atoms' orbitals, made orthogonal by Löwdin's method, and our own script averages over energy, so counts and shares are approximate.", "A shell's centre is the mean energy of the middle 80% of its filled states, over all its element's atoms, and its marks are the means around their 10% and 90% points. Its count includes its share of the bonds, so a formally empty shell has one too.", "What a shell has below the lowest energy that is counted, as in the 2s bands of N, O and F, is left out, so its count can be short.", "Energies are from the valence-band top, and states are counted down to −12 eV. A shell may have gaps between its marks, so its centre is a mean and needn't be a level. Weight in a distant band can pull a mark far out, and the centre too.", "The U lowers the filled states of the shell that it acts on and raises the empty ones, so these figures depend on its size.", "The shares of the highest filled and the lowest empty state are means over any states that are degenerate with them. Those within 0.3 eV can differ, since a flatter band nearby can outweigh that state.", "Most metals' empty p shells aren't projected on, so their neighbours' counts and shares take in part of that weight.", "The empty d shell of Sr is projected on for the shares, and not for the counts.", "The d shells of Sr and Ce are wide enough to take in part of the neighbours' states, so their weight in the filled states can be too high.", "These states are calculated without spin–orbit coupling, which would split Ce 4f.", "The remaining notes are on the crystal's structure and ground state.", "In our tests on UO₂, CeO₂ and CeF₃, the gap in r²SCAN+U was about 1 to 3 eV too narrow (against the measured gaps in Chen and Kaltsoyannis, J. Phys. Chem. C 126, 11426, 2022; Lukens et al., Chemical Science, 2023; and Itoh et al., Journal of Luminescence, 2009).", "r²SCAN+U can choose the wrong magnetic order, or give one to a crystal that really has none."], "caution": "The crystal's structure or ground state is in some doubt; see the notes after the results.", "structure": {"cell": {"a": 6.173, "c": 3.802}, "sites": [["Na", "1a", 0, 0, 0], ["Sr", "1b", "1/3", "2/3", 0.2383], ["Ce", "1c", "2/3", "1/3", 0.7196], ["F", "3d", 0.0742, 0.6968, 0.7359], ["F", "3d", 0.3926, 0.0961, 0.2225]], "relaxed_in": "r²SCAN+U (U = 1 eV on Ce)", "starting_structure": "a calculated one, made by putting other elements into a structure from the Materials Project or the Crystallography Open Database and relaxing it with the learned potential PET-OMat"}, "values": {"filled_shells": {"Ce 5d": {"electrons_per_atom": 0.9, "centre_eV": -6.15, "lower_mark_eV": -6.6, "upper_mark_eV": -5.2}, "Ce 4f": {"electrons_per_atom": 1.2, "centre_eV": -0.31, "lower_mark_eV": -4.3, "upper_mark_eV": 0.0}, "F 2p": {"electrons_per_atom": 5.6, "centre_eV": -5.31, "lower_mark_eV": -6.4, "upper_mark_eV": -4.6}}, "shares_within_0.3_eV_of_the_valence_band_top_percent": {"Ce 4f": 98, "F 2p": 2}, "shares_within_0.3_eV_of_the_conduction_band_bottom_percent": {"Ce 4f": 98, "F 2p": 1}, "shares_of_the_highest_filled_state_percent": {"Ce 4f": 98, "F 2p": 2}, "shares_of_the_lowest_empty_state_percent": {"Ce 4f": 99, "F 2p": 1}}, "ground_state": {"method": "r²SCAN+U", "program": "dft", "energy_above_hull_meV_per_atom": 0, "magnetic_order": "antiferromagnetic", "kind_of_order_is_decided_in_this_method": false}, "notes_on_the_results": {"notes": ["The remaining notes are on the crystal's structure and ground state.", "The magnetic order is undecided, since the lowest states are too close to rank with confidence.", "The gap depends on the order: in r²SCAN+U and on the same k-points, another state, with a net moment of 1.0 μB per formula unit, has a gap that is 0.10 eV narrower.", "The electrons with a U may settle in several states, and this is the lowest that a search found in this cell."]}, "run_times": {"this_property": ["r²SCAN+U single point with density of states, 2 runs (18 atoms, 100 k-points, 968-point k-mesh for the density of states, spin-polarised): 40 to 61 s each on 16 vCPUs.", "Of these, the runs added for the analysis of the shells (methods run: r²SCAN+U) used 16 vCPU-minutes.", "Of these, the runs added for the analysis of the band edges (methods run: r²SCAN+U) used 11 vCPU-minutes.", "A calculation may also rest on runs that weren't added for it."]}}